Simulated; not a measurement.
{"formula": "Li4GeIrO6", "space_group": "C2", "property": "magnetic ordering temperature, exchange couplings and magnons", "method": {"name": "r²SCAN fit to collinear orders' energies, with a classical Monte Carlo", "program": "The DFT code and UppASD 6.0.2", "known_error": "On insulators in our tests, it came within a quarter of the measured ordering temperature for 8 of 17, and was mostly too high."}, "notes": ["The couplings are from the energies of collinear orders, with the relaxed crystal held. 10 runs were made, in cells of up to 24 atoms. The k-meshes have 90 to 108 points.", "They are fitted to E = −Σ J e·e over pairs of unit vectors, so a positive J favours parallel spins. There are 5 couplings, out to 6.5 Å, which take in those of longer bonds. They have as many terms as there are energies, so nothing tests the fit.", "The magnons are from linear spin-wave theory without anisotropy.", "The Curie–Weiss temperature is much rougher than an ordering temperature, and can have the wrong sign where couplings compete.", "A coupling's neighbours are the number of such pairs that an atom of its first site has, on average.", "With the same couplings, quantum spins S would have mean-field and Curie–Weiss temperatures (S + 1)/S times as large as these classical ones.", "The values leave out spin–orbit coupling.", "The remaining notes are on the crystal's structure and ground state.", "The ground state's two gaps alone don't show whether spin–orbit coupling has inverted the bands.", "The magnetic orders were compared without spin–orbit coupling, which is strong on Ir, and can change which is lowest.", "r²SCAN can choose the wrong magnetic order, or give one to a crystal that really has none."], "caution": "The crystal's structure or ground state is in some doubt; see the notes after the results.", "structure": {"cell": {"a": 5.124, "b": 8.726, "c": 5.053, "beta": 110.35}, "sites": [["Li", "2a", 0, 0, 0], ["Li", "2a", 0, 0.3208, 0], ["Li", "2a", 0, 0.6697, 0], ["Li", "2b", 0, 0.168, 0.5], ["Ge", "2b", 0, 0.4962, 0.5], ["Ir", "2b", 0, 0.8342, 0.5], ["O", "4c", 0.2241, 0.657, 0.7272], ["O", "4c", 0.2348, 0.4892, 0.2756], ["O", "4c", 0.2397, 0.3451, 0.7297]], "relaxed_in": "r²SCAN", "starting_structure": "a calculated one from the Open Quantum Materials Database"}, "values": {"neel_temperature_K": 37, "mean_field_temperature_K": 53, "curie_weiss_temperature_K": 38, "model_keeps_the_order": true, "magnon_bandwidth_meV": 49, "fastest_magnon_speed_km_per_s": 6.4, "slowest_magnon_speed_km_per_s": 2.4, "mean_spins_with_what_they_induce_μB": {"Ir": 1.0}, "chief_couplings": [{"pair": "Ir–Ir", "distance_Å": 5.06, "neighbours": 4, "spins": "parallel", "J_meV": 2.83}, {"pair": "Ir–Ir", "distance_Å": 5.06, "neighbours": 2, "spins": "opposed", "J_meV": 0.1}, {"pair": "Ir–Ir", "distance_Å": 5.12, "neighbours": 2, "spins": "parallel", "J_meV": 0.23}, {"pair": "Ir–Ir", "distance_Å": 5.81, "neighbours": 2, "spins": "opposed", "J_meV": -0.93}, {"pair": "Ir–Ir", "distance_Å": 6.49, "neighbours": 4, "spins": "opposed", "J_meV": -0.09}]}, "ground_state": {"method": "r²SCAN", "program": "dft", "energy_above_hull_meV_per_atom": 17, "magnetic_order": "antiferromagnetic"}, "notes_on_the_results": {"notes": ["All of one atom's couplings add up to: Ir +13.8 meV. In such a sum each counts as positive where it favours this order. In the model, parallel spins lie 2.0 meV per spin above this order, with the structure held.", "In the model this order is stable against every small turn, so no spiral, canting or other order lies lower.", "The remaining notes are on the crystal's structure and ground state.", "Without a U, the gap in r²SCAN of a compound with moments on an open d shell can be several times too narrow."]}, "run_times": {"this_property": ["r²SCAN single point, 10 runs (24 atoms, spin-polarised): from 6 s (90 k-points) to 20 s (108 k-points) on 16 vCPUs, summing to 1.9 min.", "UppASD, classical Heisenberg Monte Carlo temperature scan with the model's ground state and spin waves (2 spins and 14 couplings per cell, supercells of some thousands of spins): 34 s on 16 vCPUs (AMD EPYC).", "Together these used 39 vCPU-minutes."]}}